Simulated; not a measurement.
{"reaction": "Ti(MeCp)Et3 → Ti(MeCp)HEt2 + C2H4", "what": "β-Hydride elimination from Et in triethyl(methylcyclopentadienyl)titanium, in the gas", "ligands": {"MeCp": "methylcyclopentadienyl", "Et": "ethyl"}, "about": "Each species is calculated as one uncharged molecule in vacuum, in its lowest form found, whatever its form in a real solid, liquid or vapour. Molecules are chosen to fill series, and some have never been made.", "series": ["β-Hydride elimination from Et in M(MeCp)Et3, in the gas", "β-Hydride elimination from X in Ti(MeCp)X3, in the gas", "β-Hydride elimination from Et in TiEt3Z, in the gas"], "method": {"program": "The DFT code, in Gaussian basis sets, with all electrons and scalar relativity (X2C).", "structures": "Shapes, conformers and spins were searched with the learned potential OrbMol-v2. The lowest few of each spin were then relaxed in PBE0-D3(BJ), which also gave the harmonic vibrations. That used x2c-TZVPPall on C and H, and the energies' basis on other atoms.", "energies": "Single points on those structures, each with a search for lower electronic states, in x2c-TZVPPall (quadruple zeta from K on) with added diffuse functions, and with no counterpoise correction. Open shells are unrestricted, and so is a singlet where that lowers it. Each species has the spin that is lowest in ωB97M-V, which is the main method. ωB97M(2) is a double hybrid.", "CCSD(T)": "On restricted Hartree–Fock orbitals, in x2c-TZVPPall, plus MP2's change on going to x2c-QZVPPall with added diffuse functions. Hf to Hg instead have cc-pwCVTZ-PP and cc-pwCVQZ-PP, with core potentials. The valence is correlated, with any shells just under it, and the rest is frozen. It isn't extrapolated to a complete basis.", "thermal_terms": "An ideal gas at 1 bar, of rigid rotors with PBE0-D3(BJ)'s unscaled harmonic vibrations. The entropy of modes under about 100 cm⁻¹ is damped by Grimme's formula. Only one conformer counts, so entropies and free energies of floppy molecules are rough. All the methods share these terms, and the spin–orbit shift.", "charges_and_bond_orders": "Intrinsic charges and spin populations come from the DFT code's own form of intrinsic atomic orbitals, and bond orders are Wiberg–Mayer indices in similar orbitals.", "spin_orbit_coupling": "Only degenerate radicals' first-order lowering is counted, from their PBE0 orbitals, or for a free atom from the DFT code's built-in PBE atom."}, "check_against_measurements": "This kind of step is unchecked, as the check had no such case. On 16 measured enthalpies of reductive elimination (of H2, CH4, SiH4 or a halogen, mostly from groups 13 and 14), ωB97M-V is off by a mean of 11 kJ/mol (3.7%), and passes the marks that were set beforehand.", "check_of_the_search": "Of 139 random reactions that were searched again, with 2.5 times the effort and other random starts, 0 of 263 species and 2 of 32 saddles came out over 4 kJ/mol lower. The largest fall in a barrier was 41 kJ/mol (13%). The reaction enthalpies moved by a mean of 0.1 kJ/mol (0.04%). That leaves out 1 whose repeat hadn't ended.", "products_less_reactants": {"enthalpy_at_298_K_kJ_per_mol": {"ωB97M-V": 119.7, "PBE0-D3(BJ)": 130.5, "r²SCAN-D4": 122.2, "ωB97M(2)": 115.9, "CCSD(T)": 115.1}, "agreement": "The 5 values agree on its sign. They span 15 kJ/mol, or 13% of ωB97M-V's.", "its_parts_kJ_per_mol": {"ωB97M-V electronic energy": 135.2, "spin–orbit shift": 0.0, "PBE0-D3(BJ) zero-point energy": -15.6, "heating to 298 K": 0.1}, "PBE0-D3(BJ)_entropy_at_298_K_J_per_mol_K": 144, "ωB97M-V_Gibbs_energy_at_1_bar_kJ_per_mol": {"298 K": 77, "500 K": 46, "700 K": 16}, "D3(BJ)_dispersion's_part_of_PBE0's_value_kJ_per_mol": 16.6}, "barrier": {"path": "One step, in the reactant's spin, in which a hydrogen moves from the ligand's β carbon to the centre, through a four-membered ring. No other mechanism was searched, and one may be faster.", "search": "It's the lowest found in 40 tries with the learned potential OrbMol-v2, refined in PBE0-D3(BJ). Only the potential's own saddle, which lies close by, was followed downhill to both sides. ", "check_against_measurements": "This reaction counts as unchecked, as the check had too few cases like it. A check on 9 measured activation energies (of β-hydride elimination from alkyls of B, Al and Ga, and of the decay of SiH4, Si2H6 and GeH4) missed its marks, as only 5 gave a saddle in PBE0. With ωB97M-V added for such saddles, 9 of the same cases give one, and ωB97M-V is off by a mean of 10 kJ/mol (6.3%), and most on Si2H6, whose saddle lies under its products. Its changes between like molecules are 83% off, and too few are clear for a verdict.", "from_the_separate_reactants_to_the_saddle_without_tunnelling": {"enthalpy_at_298_K_kJ_per_mol": {"ωB97M-V": 127.7, "PBE0-D3(BJ)": 141.5, "r²SCAN-D4": 136.6, "ωB97M(2)": 128.1, "CCSD(T)": 125.8}, "agreement": "The 5 values agree on its sign. They span 16 kJ/mol, or 12% of ωB97M-V's.", "its_parts_kJ_per_mol": {"ωB97M-V electronic energy": 137.5, "spin–orbit shift": 0.0, "PBE0-D3(BJ) zero-point energy": -7.9, "heating to 298 K": -1.9}, "PBE0-D3(BJ)_entropy_at_298_K_J_per_mol_K": -15, "ωB97M-V_Gibbs_energy_at_1_bar_kJ_per_mol": {"298 K": 132, "500 K": 135, "700 K": 137}, "D3(BJ)_dispersion's_part_of_PBE0's_value_kJ_per_mol": -3.8}, "saddle_in_PBE0-D3(BJ)": {"imaginary_wavenumber_cm⁻¹": 80, "breaking": [{"bond": "C–H", "length_Å": 2.461, "order": 0.03}, {"bond": "Ti–C", "length_Å": 3.313, "order": 0.06}], "forming": [{"bond": "Ti–H", "length_Å": 1.721, "order": 0.77}], "moving_hydrogen's_intrinsic_charge_e": -0.3, "centre's_intrinsic_charge_e": 1.2, "atoms_Å": "Ti 0.000 0.000 0.000; C 1.890 1.320 -0.411; C 1.698 0.547 -1.579; C 2.651 -0.439 -2.160; C 0.461 0.935 -2.130; C -0.103 1.947 -1.328; C 0.786 2.185 -0.262; H 2.739 1.258 0.252; H 3.396 0.071 -2.776; H 2.133 -1.160 -2.794; H 3.185 -0.990 -1.386; H 0.004 0.493 -3.003; H -1.048 2.437 -1.495; H 0.637 2.884 0.546; C -2.106 1.536 1.877; C -1.080 1.555 2.719; H -2.857 0.757 1.910; H -1.668 0.353 -0.237; H -2.258 2.315 1.141; H -0.940 0.783 3.464; H -0.343 2.349 2.704; C -0.943 -2.326 0.247; C -0.070 -1.856 -0.898; H -1.282 -1.485 0.903; H -1.885 -2.764 -0.083; H -0.434 -3.016 0.920; H -0.575 -1.862 -1.863; H 0.882 -2.379 -0.972; C 2.261 -1.437 1.591; C 1.087 -0.487 1.799; H 1.954 -2.379 1.128; H 2.759 -1.697 2.532; H 3.027 -1.004 0.941; H 0.364 -0.951 2.482; H 1.436 0.420 2.303"}}, "rates": {"method": "Transition-state theory for this one path, with no tunnelling or recrossing. It's capped where the step or its reverse would outrun the collisions of hard spheres 5 Å across. It's the forward rate alone, in the high-pressure limit, so a small molecule at a reactor's pressure can be far slower, and a surface far faster. The rates aren't checked against measurements, and an error of 10 kJ/mol changes one 8-fold at 300 °C. The methods share their entropies, whose error can be tenfold too, and isn't in the spread.", "200 °C": {"log10_of_the_rate_per_s": {"ωB97M-V": -1.8, "PBE0-D3(BJ)": -3.4, "r²SCAN-D4": -2.8, "ωB97M(2)": -1.9, "CCSD(T)": -1.6}, "spread_across_methods_in_powers_of_ten": 1.7, "in_ωB97M-V": {"set_by": "the saddle", "ΔH_kJ_per_mol": 127, "log10_of_the_prefactor_of_exp(−ΔH/RT)_per_s": 12.2}}, "300 °C": {"log10_of_the_rate_per_s": {"ωB97M-V": 0.7, "PBE0-D3(BJ)": -0.5, "r²SCAN-D4": -0.1, "ωB97M(2)": 0.7, "CCSD(T)": 0.9}, "spread_across_methods_in_powers_of_ten": 1.4, "in_ωB97M-V": {"set_by": "the saddle", "ΔH_kJ_per_mol": 127, "log10_of_the_prefactor_of_exp(−ΔH/RT)_per_s": 12.3}}, "400 °C": {"log10_of_the_rate_per_s": {"ωB97M-V": 2.5, "PBE0-D3(BJ)": 1.5, "r²SCAN-D4": 1.9, "ωB97M(2)": 2.5, "CCSD(T)": 2.7}, "spread_across_methods_in_powers_of_ten": 1.2, "in_ωB97M-V": {"set_by": "the saddle", "ΔH_kJ_per_mol": 126, "log10_of_the_prefactor_of_exp(−ΔH/RT)_per_s": 12.4}}}, "species": [{"species": "Ti(MeCp)Et3", "name": "triethyl(methylcyclopentadienyl)titanium", "formula": "C12H22Ti", "spin": "singlet", "starts_relaxed": {"by the learned potential": 36, "by DFT, until clearly higher": 2}, "in_PBE0-D3(BJ)": {"bonds_to_the_centre": [{"ligand": "MeCp", "count": 1, "binds": "by 5 of its 5 possible donor atoms", "distances_Å": {"Ti–C": [2.352, 2.359, 2.363, 2.37, 2.384]}, "sum_of_those_bonds'_orders": 1.15, "ligand's_intrinsic_charge_e": -0.3}, {"ligand": "Et", "count": 2, "distances_Å": {"Ti–C": 2.085}, "bond_order": 0.83, "relaxed_force_constant_N_per_m": 165, "ligand's_intrinsic_charge_e": -0.35}, {"ligand": "Et", "count": 1, "distances_Å": {"Ti–C": 2.095}, "bond_order": 0.82, "relaxed_force_constant_N_per_m": 167, "ligand's_intrinsic_charge_e": -0.35}], "angles_degrees": {"C–Ti–C": [102, 103, 105], "C–Ti–MeCp": [114, 115, 116]}, "centre's_charge_e": {"intrinsic": 1.34, "Bader": 1.88}, "dipole_moment_D": 0.91, "highest_filled_level_eV": -6.67, "orbital_gap_eV": 5.57, "zero_point_energy_kJ_per_mol": 796.1, "entropy_at_298_K_J_per_mol_K": 564, "strongest_harmonic_infrared_bands_[cm⁻¹,km/mol]": [[439, 48], [829, 106], [3021, 202], [3077, 86], [3102, 95]], "atoms_Å": "Ti 0.000 0.000 0.000; C -0.418 1.817 -1.462; C 0.677 2.191 -0.654; C 0.721 3.324 0.313; C 1.733 1.299 -0.945; C 1.291 0.390 -1.928; C -0.041 0.710 -2.250; H -1.389 2.287 -1.455; H 1.114 4.224 -0.168; H 1.367 3.099 1.163; H -0.273 3.560 0.694; H 2.706 1.305 -0.479; H 1.855 -0.443 -2.320; H -0.670 0.185 -2.950; C -2.692 1.489 0.968; C -1.402 0.781 1.331; H -3.357 1.625 1.828; H -3.256 0.936 0.212; H -2.499 2.483 0.558; H -1.622 -0.171 1.845; H -0.811 1.371 2.046; C -0.342 -2.639 -1.778; C -0.919 -1.736 -0.705; H 0.683 -2.939 -1.543; H -0.918 -3.561 -1.912; H -0.311 -2.139 -2.749; H -0.999 -2.281 0.251; H -1.942 -1.421 -0.956; C 2.617 -1.554 0.729; C 1.512 -0.672 1.285; H 2.215 -2.394 0.158; H 3.252 -1.980 1.513; H 3.274 -0.997 0.055; H 0.893 -1.242 1.998; H 1.923 0.174 1.848"}}, {"species": "Ti(MeCp)HEt2", "name": "diethylhydrido(methylcyclopentadienyl)titanium", "formula": "C10H18Ti", "spin": "singlet", "starts_relaxed": {"by the learned potential": 36, "by DFT, until clearly higher": 4}, "in_PBE0-D3(BJ)": {"bonds_to_the_centre": [{"ligand": "MeCp", "count": 1, "binds": "by 5 of its 5 possible donor atoms", "distances_Å": {"Ti–C": [2.334, 2.337, 2.347, 2.352, 2.359]}, "sum_of_those_bonds'_orders": 1.22, "ligand's_intrinsic_charge_e": -0.26}, {"ligand": "H", "count": 1, "distances_Å": {"Ti–H": 1.727}, "bond_order": 0.79, "relaxed_force_constant_N_per_m": 152, "ligand's_intrinsic_charge_e": -0.32}, {"ligand": "Et", "count": 1, "distances_Å": {"Ti–C": 2.052}, "bond_order": 0.89, "relaxed_force_constant_N_per_m": 151, "ligand's_intrinsic_charge_e": -0.31}, {"ligand": "Et", "count": 1, "distances_Å": {"Ti–C": 2.079}, "bond_order": 0.81, "relaxed_force_constant_N_per_m": 188, "ligand's_intrinsic_charge_e": -0.27}], "angles_degrees": {"C–Ti–C": [105], "C–Ti–H": [105, 115], "C–Ti–MeCp": [114], "H–Ti–MeCp": [104]}, "centre's_charge_e": {"intrinsic": 1.15, "Bader": 1.8}, "dipole_moment_D": 1.09, "highest_filled_level_eV": -6.62, "orbital_gap_eV": 5.56, "zero_point_energy_kJ_per_mol": 646.3, "entropy_at_298_K_J_per_mol_K": 489, "strongest_harmonic_infrared_bands_[cm⁻¹,km/mol]": [[586, 75], [835, 116], [1636, 275], [3023, 84], [3079, 52]], "atoms_Å": "Ti 0.000 0.000 0.000; C 1.499 1.382 -1.186; C 2.031 1.182 0.108; C 2.245 2.234 1.141; C 2.317 -0.196 0.239; C 1.954 -0.841 -0.960; C 1.450 0.137 -1.840; H 1.169 2.325 -1.589; H 2.314 1.801 2.140; H 1.432 2.963 1.140; H 3.174 2.779 0.953; H 2.729 -0.668 1.117; H 2.022 -1.898 -1.162; H 1.050 -0.043 -2.826; H -0.882 1.430 -0.401; C -0.634 -2.571 -1.963; C -0.996 -1.533 -0.931; H -0.012 -3.354 -1.520; H -0.068 -2.140 -2.791; H -1.509 -3.068 -2.396; H -1.573 -1.976 -0.106; H -1.652 -0.738 -1.363; C -1.498 -0.152 1.992; C -0.027 -0.497 2.018; H -2.151 -1.017 2.103; H -1.783 0.611 2.717; H -1.819 0.327 1.021; H 0.561 0.138 2.677; H 0.186 -1.544 2.225"}}, {"species": "C2H4", "name": "ethylene", "formula": "C2H4", "smiles": "C=C", "spin": "singlet"}], "run_times": ["search over shapes, conformers and spins, with the learned potential OrbMol-v2, 3 runs (6 to 35 atoms): 14 to 431 s each on 4 vCPUs (AMD EPYC).", "PBE0-D3(BJ) relaxations and vibrations, in the DFT code, 2 runs (29 to 35 atoms): 363 to 381 s each on 16 vCPUs (AMD EPYC).", "single points in four functionals, with PBE0's charges and bond orders, in the DFT code, 3 runs (29 to 35 atoms): 127 to 304 s each on 16 vCPUs (AMD EPYC).", "PBE0-D3(BJ) relaxations and vibrations, in the DFT code (6 atoms): 10 s on 4 vCPUs (AMD EPYC).", "single points in four functionals, with PBE0's charges and bond orders, in the DFT code (6 atoms): 17 s on 4 vCPUs (AMD EPYC).", "CCSD(T) in a triple-zeta basis, and MP2 in a quadruple-zeta one, in the DFT code, 3 runs (29 to 35 atoms): 42 to 106 s each on one H200.", "CCSD(T) in a triple-zeta basis, and MP2 in a quadruple-zeta one, in the DFT code (6 atoms): 5 s on 4 vCPUs (AMD EPYC).", "search for the saddle point, with the learned potential OrbMol-v2 (35 atoms): 2,524 s on 4 vCPUs (AMD EPYC).", "PBE0-D3(BJ) saddle search and vibrations, in the DFT code (35 atoms): 269 s on 16 vCPUs (AMD EPYC)."]}